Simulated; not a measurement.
{"formula": "Rh2Ge3Se3", "space_group": "R-3", "property": "doping limits", "method": {"name": "r²SCAN supercells of the charged native defects, at one k-point, corrected for their size, and set against HSE06's band edges", "program": "VASP 6.6.1, with our DFT code for the band edges and the permittivity, and pydefect 0.10.1 for the correction", "known_error": "Where two crystals' limits differed by 0.75 eV or more, the one with the lower value had reached the higher measured carrier density in 26 of 26 p-type pairs, mostly against three oxides, and 36 of 47 n-type ones, and in wide gaps the limits can be too hopeful by 0.7 eV or more."}, "notes": ["A limit is the Fermi level at which the first of these native defects costs nothing, and says nothing of whether a dopant dissolves or is shallow."], "values": {"host_band_gap_eV": 0.97, "p_type_limit_above_valence_band_eV": -0.98, "n_type_limit_below_conduction_band_eV": 0.21, "growth_for_these_limits": "the best for each doping"}, "structure": {"cell": {"a": 12.125, "c": 14.93}, "sites": [["Rh", "6c", 0, 0, 0.2469], ["Rh", "18f", 0.0011, 0.4973, 0.2491], ["Ge", "18f", 0.0106, 0.174, 0.8391], ["Ge", "18f", 0.0587, 0.6036, 0.106], ["Se", "18f", 0.0242, 0.1866, 0.3338], ["Se", "18f", 0.0509, 0.597, 0.5966]], "relaxed_in": "r²SCAN", "starting_structure": "a calculated one from the Materials Project"}, "ground_state": {"method": "r²SCAN", "program": "our DFT code", "energy_above_hull_meV_per_atom": 0, "magnetic_order": "none"}, "notes_on_the_results": {"notes": ["The limits are from vacancies of Rh, Ge and Se; interstitial Rh, Ge and Se; the antisites Rh on Ge, Rh on Se, Ge on Rh, Ge on Se, Se on Rh and Se on Ge. Net charges are in brackets, with any spin. The elements' usual charges are no guide here, so each is taken with its electrons paired at growing charges of both signs, up to one that is too great for it, and beyond 4 only as far as its ions' full charges lead. Unpaired electrons are tried where one of those states has a level for them. A listed state needn't be the defect's stable one anywhere in the gap, and at a high charge may include carriers that the host traps beside it. A defect that rebuilds its bonds in a way that wasn't calculated may cost less, which would make a limit too hopeful. The supercell has 64 atoms, and its images lie 12.1 Å apart. There, at one mean-value k-point, away from Γ, VASP relaxed 236 defect structures with PBEsol, and then, with r²SCAN, each defect's best at each charge that it held. A relaxation stops, often at its first step in the second functional, once it is predicted to gain under 4 meV more in the first or 8 meV in the second, and that gain is counted. One that runs out of steps may have up to 50 meV left. The size correction (after Kumagai and Oba) uses a static permittivity of 22.", "Aligned by the mean electrostatic potential, HSE06's valence-band top lies 0.12 eV below r²SCAN's, and its conduction-band bottom 0.21 eV above r²SCAN's, whose gap is 0.65 eV with the supercell's settings. The chemical potentials are bounded by the crystal's competing phases, calculated in our DFT code with r²SCAN at 0 K. Any lower form of its own formula is ignored.", "p-type limit: −0.98 eV, counted from the valence-band top into the gap, and so inside the band. Only with the Fermi level there would interstitial Ge (2+) and Se on Ge (2+) cost nothing. This is in the growth that favours p-type doping most, with chemical potentials, counted from the elements at 0 K, of −0.89 eV for Rh, −0.23 eV for Ge and −0.65 eV for Se, in equilibrium with solid RhGe from the Materials Project.", "In that growth, with the Fermi level at the valence-band top, the formation energies, in the order in which the donors would pin it, are 1.96 eV for interstitial Ge (2+), 1.96 eV for Se on Ge (2+), 3.71 eV for Ge on Rh (3+), 5.08 eV for interstitial Ge (4+), 3.96 eV for interstitial Rh (3+), 2.71 eV for the Se vacancy (2+), 4.14 eV for Se on Rh (3+), 2.83 eV for Ge on Rh (2+, spin 1/2), 6.00 eV for interstitial Se (4+), 1.58 eV for Se on Ge (+, spin 1/2), 3.33 eV for interstitial Rh (2+, spin 1/2), 5.17 eV for the Rh vacancy (3+), 3.47 eV for Se on Rh (2+, spin 1/2), 5.36 eV for Rh on Se (3+), 3.77 eV for interstitial Se (2+), 4.02 eV for Ge on Se (2+), 2.05 eV for Ge on Rh (+), 4.43 eV for the Rh vacancy (2+, spin 1/2), 4.44 eV for Rh on Se (2+, spin 1/2), 2.57 eV for Se on Rh (+), 2.68 eV for the Se vacancy (+, spin 1/2), 2.99 eV for interstitial Rh (+, spin 1), 3.07 eV for Rh on Ge (+), 3.40 eV for the Rh vacancy (+) and 3.97 eV for Rh on Se (+). Where a defect costs more at a greater charge, by these energies it never takes that charge with the Fermi level in the gap. Interstitial Ge (2+) has 2 Ge at 2.52 to 2.87 Å, 2 Se at 2.75 to 2.82 Å and 2 Rh at 2.77 to 2.81 Å.", "n-type limit: 0.21 eV, counted from the conduction-band bottom into the gap. With the Fermi level there, interstitial Se (2−) and Ge on Se (2−) cost nothing. By HSE06's edges that is too near the edge to tell whether n-type doping is hindered. This is in the growth that favours n-type doping most, with chemical potentials, counted from the elements at 0 K, of −0.81 eV for Rh, −0.32 eV for Ge and −0.62 eV for Se, in equilibrium with solid RhGeSe (structure by analogy). The limit depends on how stable solid RhGeSe really is, for which only a predicted structure was used.", "In that growth, with the Fermi level at the conduction-band bottom, the formation energies, in the order in which the acceptors would pin it, are −0.41 eV for interstitial Se (2−), −0.41 eV for Ge on Se (2−), 0.36 eV for interstitial Ge (3−, spin 1/2), 0.80 eV for the Ge vacancy (4−), 0.98 eV for interstitial Ge (4−), 1.36 eV for interstitial Ge (5−, spin 1/2), 0.83 eV for interstitial Rh (3−), 1.39 eV for Se on Rh (5−), 1.01 eV for the Ge vacancy (3−, spin 1/2), 1.61 eV for Se on Rh (4−, spin 1/2), 1.22 eV for the Rh vacancy (3−), 0.99 eV for the Ge vacancy (2−, spin 1), 1.00 eV for Se on Ge (2−), 2.13 eV for Rh on Se (4−, spin 1/2), 3.03 eV for the Se vacancy (5−, spin 1/2), 1.83 eV for Rh on Se (3−), 1.88 eV for Se on Rh (3−), 1.27 eV for interstitial Ge (2−), 2.70 eV for the Se vacancy (4−, spin 1), 2.83 eV for Rh on Ge (4−, spin 1/2), 2.22 eV for Rh on Ge (3−, spin 1), 2.38 eV for the Se vacancy (3−, spin 1/2), 1.61 eV for interstitial Rh (2−, spin 1/2), 1.78 eV for the Rh vacancy (2−, spin 1/2), 1.83 eV for Rh on Se (2−, spin 1/2), 1.95 eV for Rh on Ge (2−, spin 3/2), 0.99 eV for Se on Ge (−, spin 1/2), 2.28 eV for Se on Rh (2−, spin 1/2), 2.28 eV for the Se vacancy (2−), 1.64 eV for the Ge vacancy (−, spin 1/2), 1.86 eV for Rh on Se (−), 2.12 eV for interstitial Ge (−, spin 1/2), 2.21 eV for interstitial Rh (−), 2.23 eV for the Rh vacancy (−), 2.28 eV for Rh on Ge (−, spin 1), 2.38 eV for the Se vacancy (−, spin 1/2), 2.87 eV for Ge on Rh (−) and 3.50 eV for Se on Rh (−). Where a defect costs more at a greater charge, by these energies it never takes that charge with the Fermi level in the gap. Interstitial Se (2−) has 6 Ge at 2.83 to 2.99 Å and 6 Se at 3.35 to 3.38 Å.", "The Ge vacancy (2+), the Ge vacancy (+), the Se vacancy (4+), the Se vacancy (3+), interstitial Ge (3+), interstitial Se (+), interstitial Se (3+), Rh on Ge (3+), Rh on Ge (2+), Rh on Se (5+), Rh on Se (4+), Ge on Se (4+), Ge on Se (+), Ge on Se (3+), Se on Ge (4+) and Se on Ge (3+) are left out, since each doesn't hold that charge here, and takes electrons from the valence band or from distant atoms. Interstitial Se (4−), interstitial Se (3−), Ge on Rh (3−), Ge on Rh (2−), Ge on Se (4−), Ge on Se (3−), Se on Ge (4−) and Se on Ge (3−) are left out, since each doesn't hold that charge here, and gives electrons to the conduction band or to distant atoms. Whether a defect holds a charge was tested only in PBEsol or r²SCAN, so a state that is left out might be held with the Fermi level between r²SCAN's band edge and HSE06's. Both limits lie beyond r²SCAN's own band edges, so such a state could pin the Fermi level sooner. A hole or an electron in a wide orbital that is made of a band's own states is taken to move with that band's edge from r²SCAN to HSE06. The formation energies above include that change, which is 0.24 eV for the Rh vacancy (+), 0.71 eV for the Rh vacancy (3+), 0.47 eV for the Rh vacancy (2+, spin 1/2), 0.24 eV for interstitial Se (2+), 0.47 eV for interstitial Se (4+), 0.24 eV for Rh on Se (3+), 0.24 eV for Ge on Rh (3+), 0.12 eV for Ge on Rh (2+, spin 1/2), 0.47 eV for Ge on Se (2+), 0.24 eV for Se on Rh (3+), 0.12 eV for Se on Rh (2+, spin 1/2), 0.21 eV for the Ge vacancy (3−, spin 1/2), 0.41 eV for the Se vacancy (2−), 0.83 eV for the Se vacancy (4−, spin 1), 0.21 eV for the Se vacancy (−, spin 1/2), 0.62 eV for the Se vacancy (3−, spin 1/2), 1.03 eV for the Se vacancy (5−, spin 1/2), 0.21 eV for interstitial Ge (5−, spin 1/2), 0.41 eV for Rh on Ge (3−, spin 1), 0.83 eV for Rh on Ge (4−, spin 1/2), 0.41 eV for Rh on Se (3−), 0.21 eV for Rh on Se (2−, spin 1/2), 0.62 eV for Rh on Se (4−, spin 1/2), 0.41 eV for Ge on Rh (−), 0.41 eV for Se on Rh (−), 0.41 eV for Se on Ge (2−) and 0.21 eV for Se on Ge (−, spin 1/2). Far inside a band, a charge state that wasn't calculated can form first. So may one that the defect doesn't hold at the band's edge. Such a limit can therefore be too hopeful, by up to about 1 eV.", "The remaining notes are on the crystal's structure and ground state.", "At its size, the gap in r²SCAN is typically 20 to 40% too narrow, by our tests, and can be under half the real one."]}, "run_times": {"this_property": ["Our DFT code, r²SCAN single point (32 atoms, 3×3×3 k-mesh): 26 s on 4 vCPUs (AMD EPYC).", "Our DFT code, HSE06 single point with band energies (32 atoms, 32 k-points, bands at 1 k-point): 5.1 min on 32 vCPUs (AMD EPYC).", "Our DFT code, HSE06 single point (32 atoms, 32 k-points): 3.8 min on 32 vCPUs (AMD EPYC).", "Our DFT code, r²SCAN single point with band energies (32 atoms, 32 k-points, bands at 4 k-points): 14 s on 16 vCPUs (AMD EPYC).", "Our DFT code, r²SCAN DFPT Γ-point phonons, permittivity and Born charges with their ground state (32 atoms, 54 k-points, further k-points of its own for the field's response): 10 min on 16 vCPUs (AMD EPYC).", "pydefect, finite-size charge corrections, 311 runs: 2 to 6 s each on 4 vCPUs, summing to 12 min.", "Its runs, timed or not, include those on the perfect crystal, and any on an element, but not those behind its hull of competing phases."]}}